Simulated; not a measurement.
{"property": "binding of a point defect to a dislocation", "host": "SiC", "host_structure": "4H", "dislocation": "basal 30° Shockley partial", "burgers_vector": "1/3⟨1-100⟩, 1.78 Å long", "line": "⟨11-20⟩", "glide_plane": "(0001)", "core": "Si core", "form": "glide set, with its core atoms paired along the line", "defect": "Ni in place of Si", "series": ["Substitutes for Si, and its vacancy, at the basal 30° Shockley partial (Si core) in 4H-SiC, by defect", "Ni in place of Si at the dislocations of 4H-SiC, by dislocation"], "definition": "The defect's energy in the perfect crystal less that at its best place found at the core, each over the same cell without it, so that a positive value means attraction. The defect is defined by the atoms added and removed, and may take any shape. The main value has the Fermi level at the middle of each method's own gap, and on each side the charge that HSE06 makes stable there, among those found. The cores' own bands keep their filling.", "cell": "A periodic cell of 896 atoms, 12.3 Å long along the line, has two straight dislocations of opposite sign, joined by a ribbon of single Shockley stacking fault. Each lies 17 Å from the nearest other, and the cell was strained to cancel its mean stress, except along the line. The two cores are chemically unlike. One dislocation takes the defect.", "method": "Plane-wave PAW DFT in our DFT code, at 0 K, with no vibrations or spin–orbit coupling. Every run has a cutoff of 330 eV (the middle of its fade, and below the program's default for many elements) and Gaussian smearing of 0.01 eV. r²SCAN relaxed the structures, at its own lattice. The values in HSE06 and a dielectric-dependent r²SCAN hybrid (15.1% exact exchange, which is 1/ε∞ in r²SCAN) are single points on those. Each supercell's energy follows our DFT code's search for lower electronic states, magnetic ones included. The reference is a perfect supercell of 896 atoms with the same length along the line. Forces are under 0.02 eV/Å, at the k-point (¼, ¼, ¼). Charged cells have Kumagai and Oba's correction, with r²SCAN's static permittivity (a mean of 10.0), and the two cells are aligned by the potential at the atoms farthest from the cores. A charge counts only where our own test finds its carriers bound to the defect, and not spread through the cell or along a core. A carrier that only a hybrid's own relaxation would trap is missed.", "search": "At the core the learned potential PET-OMat made 62 relaxations, from unlike sites and from random leaps. At each charge of the main search another learned potential relaxed 40 starts. DFT relaxed 14 structures: the lowest of those and some sites picked for their strain or bonding, and at other charges its own lowest and some with a bond opened. The perfect crystal was searched likewise, with 10 in DFT.", "known_errors": "This kind of calculation missed its small check against measurements. In Si, r²SCAN binds neutral O 44% and neutral B 90% more strongly than measured, and neutral Au 53% more weakly, though measurements average over sites. A weaker check of sites, mostly against images of nitride alloys, passed with 9 of 10: in eight cases in GaN, AlN and diamond (four from one experiment) r²SCAN puts the solute on the observed side of the core, as its size alone would, and in GaN it picks the dislocation that gathers more Al, but not the one that gathers more Mg. Binding energies in other hosts, and the charge levels, are unchecked. In 15 repeats, a cell with 1.8 times the atoms changed r²SCAN's binding by 0.025 eV (3%) on average, and by up to 0.08 eV (20%) for a charged dopant in GaAs. In 5, a longer line changed it by 0.016 eV (1%) on average. In 29 random cases, two searches from different seeds, one twice as wide and neither with exchanges of atoms, gave main values within 0.05 eV in 25. For a vacancy and an interstitial in SiC they differed by 0.6 and 0.7 eV (19 and 66%). In 6 cases the energy at some charge differed by over 0.1 eV, so the other charges and the levels are less sure. On 67 bindings in 14 semiconductors, r²SCAN in VASP differed by 0.024 eV (2%) on average, and at most by 0.18 eV (43%), for Cu in InP. That leaves out five in which VASP ended in another spin state, and those in which it gave no value. In 58 tests of r²SCAN, PBEsol and RPBE on small cells, these settings gave forces within 0.5% of those at 600 eV with the default cores.", "charge": {"at_the_core": 0, "in_the_perfect_crystal": -1}, "binding_energy_eV": {"r²SCAN": 1.66, "HSE06": 1.59, "dielectric-dependent r²SCAN hybrid": 1.45}, "agreement": "All find attraction. They span 0.21 eV, or 13% of their mean size.", "by_charge": {"+2": {"r²SCAN at the core": "3 C at 1.85–1.89 Å, 0.0 μB, but not stable while the clean core is neutral, so the core itself may hold these carriers", "r²SCAN in the perfect crystal": "4 C at 1.91–1.92 Å, 0.0 μB, and metastable, as freeing carriers to a band gains 0.07 eV"}, "+1": {"r²SCAN at the core": "3 C at 1.85–1.89 Å, 1.0 μB, but not stable while the clean core is neutral, so the core itself may hold these carriers", "r²SCAN in the perfect crystal": "4 C at 1.92–1.93 Å, 1.0 μB"}, "0": {"r²SCAN at the core": "3 C + 1 Si at 1.85–2.42 Å, 0.0 μB", "r²SCAN in the perfect crystal": "4 C at 1.94–1.96 Å, 2.0 μB", "binding_eV": {"r²SCAN": 2.2, "HSE06": 2.33}}, "−1": {"r²SCAN at the core": "3 C + 1 Si at 1.88–2.32 Å, 1.0 μB", "r²SCAN in the perfect crystal": "4 C at 1.97–1.99 Å, 3.0 μB", "binding_eV": {"r²SCAN": 1.54, "HSE06": 1.54}}, "−2": {"r²SCAN at the core": "3 C + 1 Si at 1.90–2.21 Å, 0.0 μB, but not stable while the clean core is neutral, so the core itself may hold these carriers", "r²SCAN in the perfect crystal": "4 C at 2.00–2.01 Å, 2.0 μB"}}, "charge_levels": {"about": "Transitions between the charges that count, in eV above the perfect crystal's valence edge, so with no shallow, hydrogen-like ones. HSE06 has only the charges that r²SCAN makes stable in or near its gap, at the core or in the crystal. The core's are given only within the window in which the clean core stays neutral, as judged by the clean array's bands and by opening a bond to trap two carriers.", "r²SCAN": {"crystal's_gap": 2.61, "in_the_perfect_crystal": {"+1/0": 0.33, "0/−1": 0.77, "−1/−2": 2.13}, "window": [0.44, 2.44], "at_the_core": {"0/−1": 1.42}, "binding_eV_with_the_Fermi_level_at_the_window's_ends": [2.22, 1.23]}, "HSE06": {"crystal's_gap": 3.14, "in_the_perfect_crystal": {"+1/0": 0.4, "0/−1": 0.82, "−1/−2": 2.28}, "window": [0.72, 2.96], "at_the_core": {"0/−1": 1.62}, "binding_eV_with_the_Fermi_level_at_the_window's_ends": [2.33, 0.85]}}, "by_place": {"about": "r²SCAN's binding at each unlike place that it relaxed, with the charge 0 there and in the perfect crystal. The crystal has hexagonal and cubic sites, and the reference is the lower, so a place of the other sort includes their difference.", "columns": ["x from the core's middle (Å)", "y", "the clean site's volume (% over the crystal's)", "nearest atoms", "binding (eV)"], "rows": [[0.1, 0.3, 11.1, "3 C + 1 Si at 1.85–2.42 Å, with 0 μB, for 2 in the crystal", 2.2], [0.1, 0.3, 11.6, "3 C + 1 Si at 1.85–2.41 Å, with 0 μB, for 2 in the crystal", 2.18], [0.9, 2.7, -4.7, "4 C at 1.94–1.98 Å", 0.73], [11.6, 7.8, -0.7, "4 C at 1.95–1.96 Å", -0.03, "between the dislocations"]]}, "structures_in_r²SCAN": {"about": "Of the main states. Atoms are given in Å from the guest, with z along the line, and at the core y normal to (0001). The crystal's nearest neighbours are 1.89 Å apart. A Löwdin charge depends on its basis, and suits only a comparison of the two places.", "clean_core": {"period_ang": 6.16, "in_6.16_ang_of_line": {"rings_of_3_4_5_or_7_atoms": {"5": 3}, "atoms_without_their_four_usual_neighbours": {"Si bonded to 3 C and 1 Si": 2}}, "shortest_and_longest_bonds_ang": {"Si–C": [1.83, 1.99], "Si–Si": [2.36, 2.36]}, "least_and_greatest_bond_angle_deg": [91, 124]}, "at_the_core": {"ang_from_the_core's_middle": 0.3, "side": "level with its middle", "clean_site's_Voronoi_volume_percent_over_the_crystal's": 11.1, "clean_site's_neighbours": {"C": 3, "Si": 1}, "electron's_potential_energy_at_the_clean_site_over_the_far_atoms'_eV": 0.47, "nearest_atoms": "3 C + 1 Si at 1.85–2.42 Å", "ang_off_its_site": 0.16, "host_atoms_that_moved_over_0.3_bonds": 0, "Lowdin_charge_e": 0.84, "moment_added_to_the_cell_muB": 0.0, "atoms": ["Ni 0.00 0.00 0.00", "C 1.72 -0.67 -0.09", "C -1.68 -0.61 0.65", "C -0.04 1.91 0.28", "Si 0.06 0.13 -2.42", "Si -2.52 -0.02 -0.90", "Si 2.46 -0.03 1.54", "Si 1.43 -2.54 -0.31", "Si 0.88 2.51 -1.24", "C -1.60 -0.67 -2.43", "Si -1.38 -2.49 0.90", "Si 2.59 -0.05 -1.56", "Si -1.79 2.49 0.43", "Si 0.84 2.48 1.81", "C -0.42 -3.12 -0.58", "Si -2.56 -0.03 2.14", "C -0.01 1.93 -2.76"]}, "in_the_perfect_crystal": {"nearest_atoms": "4 C at 1.97–1.99 Å", "ang_off_its_site": 0.0, "host_atoms_that_moved_over_0.3_bonds": 0, "Lowdin_charge_e": 1.12, "moment_added_to_the_cell_muB": 3.0, "guest's_Hirshfeld_moment_muB": 1.58, "charge_correction_eV": 0.07, "atoms": ["Ni 0.00 0.00 0.00", "C -0.93 -0.66 1.61", "C -0.93 -0.66 -1.61", "C 1.86 -0.66 0.00", "C 0.00 1.99 0.00", "Si -0.01 0.00 -3.07", "Si -0.01 0.00 3.07", "Si -2.66 0.00 -1.54", "Si 2.66 0.00 1.53", "Si 2.66 0.00 -1.53", "Si -2.66 0.00 1.54", "Si 1.78 -2.50 0.00", "Si -0.89 -2.50 -1.54", "Si -0.89 -2.50 1.54", "Si 1.77 2.52 0.00", "Si -0.88 2.52 1.53", "Si -0.88 2.52 -1.53"]}}, "run_times": ["r²SCAN relaxation of the host alone in the dipole's cell, with a search for lower electronic states, in our DFT code (896 atoms): 552 s on 32 vCPUs (AMD EPYC).", "a search of a defect's sites and shapes, with the learned potential PET-OMat, 2 runs (896 atoms): 160 to 320 s each on 16 vCPUs (AMD EPYC, Intel Xeon).", "r²SCAN relaxation of the defect in the dipole's cell, with a search for lower electronic states, in our DFT code, 14 runs (896 atoms): 61 to 188 s each on one H100.", "relaxations with a learned potential, and not DFT, 10 runs (896 atoms): 5 to 20 s each on one shared H100.", "r²SCAN relaxation of the host after the guest has left, in the dipole's cell, with a search for lower electronic states, in our DFT code, 2 runs (896 atoms): 33 to 35 s each on one H100.", "HSE06 single point of the defect in the dipole's cell, with a search for lower electronic states, in our DFT code, 5 runs (896 atoms): 121 to 378 s each on one H100.", "HSE06 single point of the host alone in the dipole's cell, with a search for lower electronic states, in our DFT code (896 atoms): 57 s on one H200.", "r²SCAN relaxation of carriers that the clean core traps, in the dipole's cell, with a search for lower electronic states, in our DFT code, 2 runs (896 atoms): 548 to 551 s each on 32 vCPUs (AMD EPYC).", "HSE06 single point of carriers that the clean core traps, in the dipole's cell, with a search for lower electronic states, in our DFT code (896 atoms): 56 s on one H200.", "dielectric-dependent r²SCAN hybrid single point of the defect in the dipole's cell, with a search for lower electronic states, in our DFT code (896 atoms): 396 s on one H100.", "dielectric-dependent r²SCAN hybrid single point of the host alone in the dipole's cell, with a search for lower electronic states, in our DFT code (896 atoms): 78 s on one H200.", "r²SCAN relaxation of the host alone in the perfect supercell, with a search for lower electronic states, in our DFT code (896 atoms): 455 s on 32 vCPUs (AMD EPYC).", "r²SCAN relaxation of the defect in the perfect supercell, with a search for lower electronic states, in our DFT code, 10 runs (896 atoms): 64 to 126 s each on one H100.", "HSE06 single point of the defect in the perfect supercell, with a search for lower electronic states, in our DFT code, 5 runs (896 atoms): 82 to 235 s each on one H100.", "HSE06 single point of the host alone in the perfect supercell, with a search for lower electronic states, in our DFT code (896 atoms): 61 s on one H200.", "dielectric-dependent r²SCAN hybrid single point of the defect in the perfect supercell, with a search for lower electronic states, in our DFT code (896 atoms): 104 s on one H100.", "dielectric-dependent r²SCAN hybrid single point of the host alone in the perfect supercell, with a search for lower electronic states, in our DFT code (896 atoms): 88 s on one H100."]}